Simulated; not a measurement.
{"formula": "C10H6BrNO2", "space_group": "P-1", "property": "refractive index and optical absorption", "method": {"name": "r²SCAN+rVV10 by independent particles, moved to HSE06's gap, without excitons, local fields, phonons or spin–orbit coupling", "program": "dft", "known_error": "In our tests on three crystals of molecules or rare-gas atoms the refractive index was 6 to 9% too high, partly because their relaxed cells are denser than the measured ones."}, "notes": ["Local fields, which are strong in a molecule or a molecular ion, would lower the index most along its bonds, and can halve the birefringence, though they hardly changed a carbonate's.", "The onsets rest on HSE06's gap, which is too narrow in such crystals, and leave out excitons, which lower a real edge and so take back much of that error, or reverse it. In our two tests, that gap lay 0.3 and 0.4 eV above the measured edge of absorption.", "Coordinates of k are in the reciprocal axes of the conventional cell."], "caution": "The crystal's structure or ground state is in some doubt; see the notes after the results.", "structure": {"cell": {"a": 7.04, "b": 7.359, "c": 9.215, "alpha": 82.58, "beta": 74.35, "gamma": 90.09}, "sites": [["C", "2i", 0.0257, 0.0518, 0.2687], ["C", "2i", 0.073, 0.8141, 0.6478], ["C", "2i", 0.1192, 0.0768, 0.1195], ["C", "2i", 0.1542, 0.6987, 0.5718], ["C", "2i", 0.2439, 0.5655, 0.4812], ["C", "2i", 0.262, 0.3849, 0.5472], ["C", "2i", 0.3176, 0.6128, 0.3228], ["C", "2i", 0.3528, 0.256, 0.4579], ["C", "2i", 0.4075, 0.4842, 0.2332], ["C", "2i", 0.4253, 0.3076, 0.3018], ["H", "2i", 0.0291, 0.9161, 0.3307], ["H", "2i", 0.199, 0.972, 0.0581], ["H", "2i", 0.2072, 0.3482, 0.6692], ["H", "2i", 0.3094, 0.7522, 0.2714], ["H", "2i", 0.3703, 0.1179, 0.5079], ["H", "2i", 0.4652, 0.5214, 0.1121], ["O", "2i", 0.406, 0.7747, 0.9299], ["O", "2i", 0.461, 0.9821, 0.7323], ["N", "2i", 0.4743, 0.8254, 0.7927], ["Br", "2i", 0.1241, 0.3028, -0.0012]], "relaxed_in": "r²SCAN+rVV10", "starting_structure": "a measured one from the Crystallography Open Database"}, "values": {"refractive_index_at_long_wavelengths": 2.04, "electronic_permittivity": 4.18, "refractive_index_at_589_nm": 2.34, "refractive_index_at_589_nm_by_polarisation": {"at 20° from a": 1.57, "at 46° from b": 2.02, "at 49° from b": 3.14}, "birefringence_at_long_wavelengths": 1.003, "birefringence_at_589_nm": 1.564, "abbe_number": null, "onset_of_direct_absorption_at_1_per_μm_eV": 2.59, "onset_above_band_gap_eV": 0.1, "onset_of_direct_absorption_at_10_per_μm_eV": 2.67, "direct_absorption_at_589_nm_per_μm": 0, "efficiency_of_an_ideal_solar_cell_0.5_μm_thick_by_direct_absorption_percent": 9.4}, "ground_state": {"method": "r²SCAN+rVV10", "program": "dft", "energy_above_hull_meV_per_atom": 548, "magnetic_order": "none"}, "notes_on_the_results": {"notes": ["Every transition is moved up by 0.69 eV, which makes the least direct gap 2.59 eV, as in HSE06. The band gap in HSE06 is 2.49 eV, and without phonons nothing is absorbed between the two.", "The transition across r²SCAN+rVV10's least direct gap, at a point near k = (0.42, 0.21, −0.15), is weak: its Kane energy 2|p|²/m is 0.19 eV, as a mean over polarisations. The first transition at that point whose mean Kane energy is 1 eV or more lies 0.46 eV higher. But absorption is strong just above that gap, so the transition across the least direct gap doesn't describe the edge.", "Some polarisation reaches 1 per μm at 2.59 eV, and at 2.83 eV all of them do, a spread of 0.24 eV. The first polarisation lies at 48° from b and the last at 46° from b, 90° apart.", "Up to 10 eV, the mean ε₂, smoothed by 0.1 eV, has 6 peaks, of which the lowest in energy and the most prominent are 10 at 3.0 eV, 2.9 at 4.0 eV, 2.1 at 5.1 eV and 2.9 at 7.8 eV.", "The mean index rises by 0.6380 from 656 to 486 nm, for an Abbe number of 2.1, which doesn't count, since the crystal absorbs at or near those wavelengths.", "Sunlight (AM1.5G) offers 6.4 mA/cm² above the band gap of 2.49 eV, of which a film 500 nm thick on a mirror, with no reflection at its front, absorbs 4.7 by direct transitions. With only the radiative loss of a perfect absorber with that gap, a film's efficiency would be 9.4%.", "The remaining notes are on the crystal's structure and ground state.", "In our tests on crystals of molecules, so narrow a gap in r²SCAN+rVV10 was typically 25 to 40% narrower than HSE06's, which may itself be too narrow."]}, "run_times": {"this_property": ["HSE06 single point with band energies (40 atoms, 24 k-points, bands at 5 k-points): 30 s on 32 vCPUs (Intel Xeon).", "r²SCAN+rVV10 single point with independent-particle optics (40 atoms, 48 k-points, 175 bands, k·p interpolation between the k-points): 62 s on 16 vCPUs (Intel Xeon).", "r²SCAN+rVV10 single point with independent-particle optics (40 atoms, 48 k-points, 1 k-point for the optics, 54 empty bands): 33 s on 16 vCPUs (Intel Xeon).", "Together these used 41 vCPU-minutes."]}}